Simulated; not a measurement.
{"formula": "MgRuF6", "space_group": "P-31c", "property": "effective masses", "method": {"name": "r²SCAN without spin–orbit coupling or phonons, as the bare bands' conductivity masses, averaged over each edge's carriers at 300 K", "program": "The DFT code and BoltzTraP2 26.3.1"}, "notes": ["A carrier's mass is the harmonic mean over directions.", "The distance to the next band is the least at one k-point, among the states within 0.1 eV of the edge.", "The masses are averaged over magnetic domains.", "The moments are held in their order, which a real crystal may have lost at 300 K. Another order, even of nearly the same energy, can halve or double a heavy mass.", "Values are capped at 50 mₑ. A heavier mass is only rough, and the interpolation's noise can make it far too light.", "The remaining notes are on the crystal's structure and ground state.", "r²SCAN can choose the wrong magnetic order, or give one to a crystal that really has none."], "caution": "Some of these results are doubtful; see the notes after them.", "structure": {"cell": {"a": 4.913, "c": 9.283}, "sites": [["Mg", "2c", "1/3", "2/3", 0.25], ["Ru", "2b", 0, 0, 0], ["F", "12i", 0.0231, 0.327, 0.1226]], "relaxed_in": "r²SCAN", "starting_structure": "a calculated one from the Alexandria database"}, "values": {"electron_mass_mₑ": 18, "electron_masses_by_direction_mₑ": {"in the ab plane": 12, "along c": "over 50"}, "electron_density_of_states_mass_mₑ": 12, "effective_density_of_conduction_states_at_300_K_per_cm3": 1e+21, "conduction_bottom_at": "M", "distance_to_the_next_conduction_band_of_its_spin_eV": 0.02, "hole_mass_mₑ": 23, "hole_masses_by_direction_mₑ": {"in the ab plane": 15, "along c": "over 50"}, "hole_density_of_states_mass_mₑ": 22, "effective_density_of_valence_states_at_300_K_per_cm3": 2.6e+21, "valence_top_at": "Γ", "distance_to_the_next_valence_band_of_its_spin_eV": 0.63}, "ground_state": {"method": "r²SCAN", "program": "dft", "energy_above_hull_meV_per_atom": 9, "magnetic_order": "antiferromagnetic"}, "notes_on_the_results": {"notes": ["Electrons, whose edge lies at M: 12.0 mₑ in the ab plane and 6800 along c, with a harmonic mean of 18.0. Their density-of-states mass, with all bands and valleys, is 11.8 mₑ. At the edge's own wavevector, the next band of its spin lies 0.11 eV higher. Among the states within 0.1 eV of the edge, that vertical distance falls to about 0.02 eV.", "Holes, whose edge lies at Γ: 15.3 mₑ in the ab plane and 5200 along c, with a harmonic mean of 22.9. Their density-of-states mass, with all bands and valleys, is 21.8 mₑ. At the edge's own wavevector, the next band of its spin lies 0.74 eV lower. Among the states within 0.1 eV of the edge, that vertical distance falls to about 0.63 eV.", "HSE06 puts the valence top at M, so the holes' masses may differ from these.", "The gap of these bands, 0.63 eV, is well under HSE06's, 2.48, so their edges may be other states than the real ones, or have other shapes.", "The remaining notes are on the crystal's structure and ground state.", "The crystal lies 9 meV per atom above another structure of this formula, one built by analogy in space group R-3.", "A distortion to a lower symmetry strains the crystal by up to 0.4% and shifts atoms by up to 0.02 Å, which is averaged out in the structure that is given.", "Without a U, the gap in r²SCAN of a compound with moments on an open d shell can be several times too narrow.", "The ground state leaves out spin–orbit coupling, which is strong on Ru, and can change or remove the moments, and with them the order and any gap."], "on_the_method": {"known_error": "We have no test on magnets or on bands as narrow as its electrons' and holes', whose masses depend strongly on the functional, and whose real carriers often hop as small polarons."}}, "run_times": {"this_property": ["r²SCAN single point with band energies, 5 runs (16 atoms, 240 k-points, spin-polarised): from 25 s (bands at 1 k-point) to 44 s (bands at 320 k-points) on 16 vCPUs (AMD EPYC), summing to 2.9 min.", "BoltzTraP2, band interpolation and Boltzmann transport (16 atoms, 6 bands, 232 irreducible k-points): 6 s on 4 vCPUs (AMD EPYC).", "Together these used 46 vCPU-minutes."]}}